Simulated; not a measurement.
{"formula": "NiPS3", "space_group": "C2/m", "property": "the gap in a hybrid made for molecules, with unscreened exchange at long range", "method": {"name": "a long-range corrected hybrid, starting from the crystal as relaxed in r²SCAN+rVV10", "program": "dft", "settings": {"hybrid": "LC-wPBE"}, "run_in": "LC-ωPBE", "as_run": ["The DFT code calculated the crystal as relaxed in r²SCAN+rVV10, with no atom moved and in its magnetic order, in LC-ωPBE, which has no exact exchange at short range and 100% at long range, on PBE."], "in_general": "CAM-B3LYP (Yanai et al., 2004) and LC-ωPBE (Vydrov and Scuseria, 2006) lack a crystal's screening. Spin–orbit coupling and zero-point motion are left out. Allowing for those, in our tests CAM-B3LYP's gaps were 1 to 3 eV too wide in semiconductors and main-group oxides, and LC-ωPBE's 4 to 5, reaching 5 and 7 with partly filled d shells. CAM-B3LYP was within about 1 eV in alkali halides and alkaline-earth fluorides. The DFT code gives the levels and the moments. Our own scripts find the band edges, taking levels between the k-mesh's points from a like hybrid of shorter range."}, "notes": ["The DFT code calculated the crystal as relaxed in r²SCAN+rVV10, with no atom moved and in its magnetic order, in LC-ωPBE, which has no exact exchange at short range and 100% at long range, on PBE."], "values": {"band_gap_by_LC-ωPBE_in_eV": 7.77}, "structure": {"cell": {"a": 5.806, "b": 10.053, "c": 6.628, "beta": 106.88}, "sites": [["Ni", "4g", 0, 0.1666, 0], ["P", "4i", 0.4424, 0, 0.8295], ["S", "4i", 0.2384, 0, 0.241], ["S", "8j", 0.2516, 0.3287, 0.2403]], "relaxed_in": "r²SCAN+rVV10", "starting_structure": "a calculated one from the Materials Project"}, "notes_on_the_results": {"notes": ["Band gap (LC-ωPBE): 7.77 eV, indirect. The least direct gap is 7.85 eV. That is in the zone of the magnetic cell, which is twice as large as the crystal's primitive cell and folds its bands. r²SCAN+rVV10's own gap is 1.54 eV, and its least direct gap is 1.64 eV.", "Moments in LC-ωPBE: Ni 1.54 (1.39 before) μB, with a net moment of 0.00 μB per formula unit."]}, "run_times": {"this_calculation": ["LC-ωPBE single point (20 atoms, 18 k-points, spin-polarised): 4.7 min on 16 vCPUs (Intel Xeon).", "The DFT code, double-range-separated hybrid single point with band energies (20 atoms, 18 k-points, bands at 12 k-points, spin-polarised): 11 min on 16 vCPUs (Intel Xeon).", "Together these used 4.2 vCPU-hours."]}}